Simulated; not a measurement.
{"formula": "LaBr2", "space_group": "P6_3/mmc", "property": "band gap and magnetic moments under pressure", "method": {"name": "r²SCAN+rVV10, from cells of slightly less and more volume with the shape and atoms relaxed, at 0 K", "program": "dft", "known_error": "In our tests of r²SCAN on nine mostly stiff crystals without moments, the gap's dE/d ln V was on average 1.0 eV from the measured one and its dE/dP 7 meV per GPa, though a soft crystal's error per GPa can be many times that, and those tests say nothing of a magnet's slopes."}, "notes": ["Its molecules, chains or layers are only weakly bound to one another, so the modulus, and any slope per GPa, is rough.", "The remaining notes are on the crystal's structure and ground state.", "r²SCAN+rVV10 can choose the wrong magnetic order, or give one to a crystal that really has none."], "caution": "Some of these results are doubtful; see the notes after them.", "structure": {"cell": {"a": 4.094, "c": 13.86}, "sites": [["La", "2b", 0, 0, 0.25], ["Br", "4f", "1/3", "2/3", 0.1109]], "relaxed_in": "r²SCAN+rVV10", "starting_structure": "a measured one from the Crystallography Open Database"}, "values": {"gap_slope_with_pressure_meV_per_GPa": -41.1, "gap_slope_with_log_volume_eV": 0.8, "least_direct_gap_slope_with_log_volume_eV": 0.16, "log_moment_slope_with_log_volume": 0.02, "hydrostatic_bulk_modulus_GPa": 19.5}, "ground_state": {"method": "r²SCAN+rVV10", "program": "dft", "energy_above_hull_meV_per_atom": 19, "band_gap_eV": 0.88, "magnetic_order": "antiferromagnetic", "kind_of_order_is_decided_in_this_method": false}, "notes_on_the_results": {"notes": ["With 2% less and more volume (steps of 0.02 in ln V), and the shape and atoms relaxed, in the same magnetic order, the pressure changes by +0.43 and −0.35 GPa, which is a bulk modulus of 19.5 GPa. Each 1% of volume changes a by 0.20% and c by 0.61%.", "The r²SCAN+rVV10 gap changes by −16 meV when squeezed and by +16 meV when stretched, so dE/d ln V is 0.80 eV and dE/dP is −41.1 meV per GPa.", "The least direct gap changes by −4 meV when squeezed and by +3 meV when stretched, so its dE/d ln V is 0.16 eV and its dE/dP is −8.3 meV per GPa.", "The integral of the spin density's size, which is 0.34 μB per atom, changes by −0.03% when squeezed and by +0.03% when stretched, so d ln m/d ln V is 0.02.", "A slope of under 1 eV in the volume is within the method's error, so even its sign is unsure.", "The remaining notes are on the crystal's structure and ground state.", "The magnetic order is undecided, since the lowest states are too close to rank with confidence.", "The gap depends on the order: in r²SCAN+rVV10 and on the same k-points, another state, with a net moment of 1.0 μB per formula unit, has a gap that is 0.08 eV narrower.", "At its size, the gap in r²SCAN+rVV10 is typically 20 to 40% too narrow, by our tests, and can be under half the real one."]}, "run_times": {"this_property": ["r²SCAN+rVV10 relaxation in a fixed cell, 7 runs (6 atoms, 243 k-points, spin-polarised): from 8 s (1 step) to 14 s (3 steps) on 16 vCPUs (AMD EPYC), summing to 75 s.", "r²SCAN+rVV10 single point with band energies, 2 runs (6 atoms, 243 k-points, bands at 43 k-points, spin-polarised): 8 to 10 s each on 16 vCPUs (AMD EPYC).", "r²SCAN+rVV10 single point with band energies (6 atoms, 243 k-points, bands at 29 k-points, spin-polarised): 24 s on 4 vCPUs (AMD EPYC).", "Together these used 26 vCPU-minutes."]}}